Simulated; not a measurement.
{"formula": "BaCa(BO3)F", "space_group": "Cm", "property": "second-order optical susceptibility", "method": {"name": "r²SCAN perturbation theory to third order, for the electrons at low frequency with the ions held", "program": "The DFT code, with our own scripts for the figures over directions", "known_error": "In our tests on 17 crystals with gaps over 1.5 eV in r²SCAN, a main entry was typically 15% from the one measured with infrared light and at worst 3 times it, in NaNO₂, and small entries were far rougher."}, "notes": ["The response has local fields but no excitons, and keeps r²SCAN's own gap, which is about 4.5 eV on its k-mesh, though a mesh can miss the band edges.", "d is half of χ⁽²⁾, in Voigt's notation with x, y and z along a, b and c. Symmetry, and Kleinman's at low frequency, gives the entries that aren't listed, and all change sign in the inverted crystal.", "A powder's d is Kurtz and Perry's root mean square over orientations, which ignores phase matching. The largest d is a size, without its sign.", "Miller's ratio is the powder's d over the cube of the mean linear susceptibility.", "The remaining notes are on the crystal's structure and ground state.", "The gap in r²SCAN is typically 20 to 30% too narrow, by our tests."], "values": {"powder_d_pm_per_V": 0.81, "largest_d_with_pump_and_harmonic_polarised_alike_pm_per_V": 1.11, "light_polarised_for_that_d": "at θ = 59° from z and φ = 0° from x", "d_pm_per_V": {"d32": -0.95, "d31": 0.94, "d11": 0.22, "d13": -0.14, "d12": -0.14, "d33": 0.04}, "refractive_indices_for_light_polarised": {"at θ = 8° from z and φ = 0° from x": 1.645, "at θ = 82° from z and φ = 180° from x": 1.686, "along b": 1.694}, "miller_ratio_pm_per_V": 0.137}, "structure": {"cell": {"a": 8.765, "b": 15.895, "c": 4.416, "beta": 90.7}, "sites": [["Ba", "2a", 0, 0, 0], ["Ba", "4b", 0.0787, 0.3493, 0.9376], ["Ca", "2a", 0.3355, 0, 0.4915], ["Ca", "4b", 0.4087, 0.3056, 0.438], ["B", "2a", 0.7094, 0, 0.4642], ["B", "4b", 0.2192, 0.1629, 0.4529], ["O", "2a", 0.5911, 0, 0.6681], ["O", "4b", 0.1203, 0.0951, 0.4675], ["O", "4b", 0.1611, 0.244, 0.4469], ["O", "4b", 0.2696, 0.4252, 0.3634], ["O", "4b", 0.3756, 0.1508, 0.445], ["F", "2a", 0.3102, 0, 0.9904], ["F", "4b", 0.4001, 0.3069, 0.9365]], "relaxed_in": "r²SCAN", "starting_structure": "a calculated one from the Alexandria database"}, "ground_state": {"method": "r²SCAN", "program": "dft", "energy_above_hull_meV_per_atom": 7, "magnetic_order": "none"}, "run_times": {"this_property": ["r²SCAN DFPT Raman tensors and χ⁽²⁾ with their ground state (21 atoms, 16 k-points, 45-point k-mesh for the density and further k-points of its own for the field's response): 86 s on 16 vCPUs (AMD EPYC)."]}}